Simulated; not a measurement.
{"formula": "Rb2CuF5", "space_group": "P4/mmm", "property": "band gap", "method": {"name": "HSE06, without phonons or spin–orbit coupling", "program": "dft", "known_error": "In our tests on 44 magnetic insulators of 3d metals, HSE06 missed the measured gap, mostly an edge of absorption, by 0.7 eV on average, and was usually too wide."}, "notes": ["Whether the gap is direct is judged in the zone of the magnetic cell, which is twice as large as the crystal's primitive cell and folds its bands.", "Excitations within a partly filled d shell can absorb light far below this gap.", "The remaining notes are on the crystal's structure and ground state.", "r²SCAN can choose the wrong magnetic order, or give one to a crystal that really has none."], "values": {"band_gap_eV": 3.59, "gap_type": "indirect, but nearly direct", "least_direct_gap_eV": 3.6}, "structure": {"cell": {"a": 6.173, "c": 3.838}, "sites": [["Rb", "2e", 0, 0.5, 0.5], ["Cu", "1a", 0, 0, 0], ["F", "1b", 0, 0, 0.5], ["F", "4j", 0.215, 0.215, 0]], "relaxed_in": "r²SCAN", "starting_structure": "a calculated one, made by putting other elements into a structure from the Materials Project or the Crystallography Open Database and relaxing it with the learned potential PET-OMat"}, "ground_state": {"method": "r²SCAN", "program": "dft", "energy_above_hull_meV_per_atom": 0, "band_gap_eV": 1.36, "magnetic_order": "antiferromagnetic"}, "run_times": {"this_property": ["HSE06 single point with band energies (16 atoms, 3×3×3 k-mesh, bands at 6 k-points, spin-polarised): 25 s on 16 vCPUs (AMD EPYC)."]}}